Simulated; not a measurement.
{"formula": "SrCuTeF", "space_group": "P4/nmm", "property": "point defect", "of": {"defect": "F vacancy"}, "method": {"name": "DD-RSH-CAM supercell at one k-point, with the atoms held where r²SCAN left them after a search in PBEsol, and corrected for its size", "program": "VASP 6.6.1, with our DFT code for the band gap and the permittivities, and pydefect 0.10.1 for the correction", "known_error": "Seven anion vacancies' levels were 0.2 eV from measured ones on average."}, "notes": ["Charges from +1 to −1 were calculated, in a supercell of 48 atoms whose images lie 9.5 Å apart. There, at one mean-value k-point, away from Γ, VASP relaxed six defect structures with PBEsol, and then, with r²SCAN, the best at each charge that the defect held. A relaxation stops, often at its first step in the second functional, once it is predicted to gain under 4 meV more in the first or 8 meV in the second, and that gain is counted. One that runs out of steps may have up to 50 meV left. The size correction (after Kumagai and Oba) uses a static permittivity of 12.1 to 13.1 by axis.", "The remaining notes are on the crystal's structure and ground state.", "r²SCAN puts Cu's and Ag's filled d levels too high, so such a compound's gap is typically 0.6 to 1.1 eV too narrow, and can close.", "With spin–orbit coupling a gap in r²SCAN is usually too narrow, so it needn't be nearer the real one than the gap without."], "structure": {"origin_choice": 2, "cell": {"a": 4.24, "c": 9.206}, "sites": [["Sr", "2c", 0.25, 0.25, 0.3542], ["Cu", "2a", 0.75, 0.25, 0], ["Te", "2c", 0.25, 0.25, 0.8262], ["F", "2b", 0.75, 0.25, 0.5]], "relaxed_in": "r²SCAN", "starting_structure": "a calculated one from the Materials Project"}, "values": {"host_band_gap_eV": 3.24, "stable_charges": [1, 0, -1], "transition_levels": [{"charges": "+1/0", "above_valence_band_eV": 1.58, "below_conduction_band_eV": 1.66}, {"charges": "0/-1", "above_valence_band_eV": 2.83, "below_conduction_band_eV": 0.41}]}, "ground_state": {"method": "r²SCAN", "program": "our DFT code", "energy_above_hull_meV_per_atom": 11, "magnetic_order": "none"}, "notes_on_the_results": {"notes": ["VASP then ran DD-RSH-CAM on three of the defect's structures and on the perfect cell, with the atoms held. Those are the states that were stable in r²SCAN or might become so, and the hybrid hasn't tested any other charge. The valence-band top is the perfect cell's highest level, moved by r²SCAN's step from its k-point to the true top, and the gap of 3.2 eV is DD-RSH-CAM's by our DFT code. These values leave out spin–orbit coupling, which narrows the ground state's gap by 0.15 eV. DD-RSH-CAM's share of exact exchange falls from 100% at short range to 17% at long range, which is the inverse of the crystal's electronic permittivity, and is half way between at 0.4 Å. In our tests DD-RSH-CAM gives Cu₂O its measured gap, but makes those of CuCl, CuBr and CuI 0.5 to 0.8 eV too wide.", "As the Fermi level rises through the gap, the defect's charge goes from +1 to 0, then −1. (+1/0) lies 1.58 eV above the valence-band top and 1.66 eV below the conduction-band bottom. (0/−1) lies 2.83 eV above the valence-band top and 0.41 eV below the conduction-band bottom.", "Counting from the valence-band top, the study from r²SCAN's energies, in HSE06's gap of 2.5 eV, has (+1/0) at 1.17 eV; (0/−1) at 2.36 eV. That puts (+1/0) 1.37 eV and (0/−1) 0.18 eV below HSE06's conduction-band bottom.", "At a charge of +1, its 4 nearest Sr (at first 2.51 Å away) move about 0.2 Å outwards, and its 4 nearest F (at first 3.00 Å away) move about 0.1 Å inwards. At a charge of 0, with one unpaired electron and 61% of the atoms' spin on four Sr, its 4 nearest Sr (at first 2.51 Å away) move about 0.05 Å outwards, and its 4 nearest F (at first 3.00 Å away) move about 0.05 Å outwards. At a charge of −1, its 4 nearest Sr (at first 2.51 Å away) move by under 0.05 Å on average, and its 4 nearest F (at first 3.00 Å away) move about 0.1 Å outwards."]}, "run_times": {"this_property": ["Our DFT code, r²SCAN DFPT permittivity and Born charges with their ground state (8 atoms, 100 k-points, further k-points of its own for the field's response): 52 s on 4 vCPUs (AMD EPYC).", "Our DFT code, RPA@r²SCAN dielectric matrix at one q-point with its ground state (8 atoms, 4 k-points, 690 empty bands, 150 eV screening cutoff): 11 s on 16 vCPUs (AMD EPYC).", "Our DFT code, DD-RSH-CAM single point (8 atoms, 64 k-points): 23 s on 16 vCPUs (AMD EPYC).", "Our DFT code, r²SCAN single point (8 atoms, 64 k-points): 6 s on 4 vCPUs (AMD EPYC).", "Our DFT code, HSE06 single point (8 atoms, 64 k-points): 17 s on 16 vCPUs (AMD EPYC).", "Our DFT code, r²SCAN single point with band energies (8 atoms, 128 k-points, bands at 4 k-points): 9 s on 4 vCPUs (AMD EPYC).", "Our DFT code, r²SCAN DFPT Γ-point phonons, permittivity and Born charges with their ground state (8 atoms, 100 k-points, further k-points of its own for the field's response): 28 s on 16 vCPUs (AMD EPYC).", "pydefect, finite-size charge corrections, 7 runs: 2 s each on 4 vCPUs, summing to 14 s.", "Its runs, timed or not, include those on the perfect crystal, and the semilocal search for the defect's structures."]}}